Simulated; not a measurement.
{"formula": "Ta3VO8", "space_group": "Cm", "property": "magnetic ground state among collinear orders", "method": {"name": "r²SCAN", "program": "dft", "known_error": "On oxides and halides that come out as metals without a U in our tests, it told rightly whether a magnet has a net moment or is an antiferromagnet in 25 of 44, and gave moments to 32 of 38 that have no magnetic order. Its competing phases and elements may have used one too. Put on one zero, their energies agreed within 0.13 meV per atom in nine of ten, but about one magnetic run in fifty ended in another state."}, "notes": ["The moments are spins alone, and a site's is that within a sphere whose radius is about 0.4 of its atom's shortest bond.", "A label such as Ta3 counts that element's sites, in the structure's order.", "The values with spin–orbit coupling rest on a further run, with no atom moved and the spins started along c. All the others leave it out.", "Without a U, r²SCAN can turn an insulating oxide or halide with moments into a metal.", "r²SCAN can give a metal moments that are too large, or that the real one lacks, and can choose the wrong order."], "caution": "Some of these results are doubtful; see the notes after them.", "values": {"magnetic_order": "antiferromagnetic", "kind_of_order_is_decided_in_this_method": true, "net_moment_μB_per_formula_unit": 0.0, "site_moments_μB": {"Ta3": [0.04, -0.04], "V": [1.86, -1.86], "O4": [0.04, -0.04]}, "with_spin_orbit": {"sizes_of_spin_moments_μB": {"V": 1.86}}, "without_it_on_the_same_k_points": {"sizes_of_spin_moments_μB": {"V": 1.86}}, "list_of_orders": [{"order": "the ground state's order (spins opposed in all of the V–V pairs at 4.00 Å, half at 6.47 Å and none at 6.67 Å)", "energy_meV_per_magnetic_atom": -12.5}, {"order": "spins opposed in none of the V–V pairs at 4.00 Å, all at 6.47 Å and all at 6.67 Å", "energy_meV_per_magnetic_atom": -11.5}, {"order": "spins opposed in none of the V–V pairs at 4.00 Å, all at 6.47 Å and none at 6.67 Å", "energy_meV_per_magnetic_atom": -7.3}, {"order": "spins opposed in all of the V–V pairs at 4.00 Å, half at 6.47 Å and all at 6.67 Å", "energy_meV_per_magnetic_atom": -6.4}, {"order": "parallel spins", "energy_meV_per_magnetic_atom": 0}]}, "structure": {"cell": {"a": 12.297, "b": 4.014, "c": 6.646, "beta": 106.86}, "sites": [["Ta", "2a", 0, 0, 0], ["Ta", "2a", 0.1093, 0, 0.5957], ["Ta", "2a", 0.3206, 0, 0.0241], ["V", "2a", 0.4201, 0, 0.611], ["O", "2a", 0.0669, 0, 0.2932], ["O", "2a", 0.1514, 0, 0.9377], ["O", "2a", 0.2681, 0, 0.675], ["O", "2a", 0.3587, 0, 0.3055], ["O", "2a", 0.484, 0, 0.9621], ["O", "2a", 0.5902, 0, 0.6019], ["O", "2a", 0.8284, 0, 0.9875], ["O", "2a", 0.9554, 0, 0.6656]], "relaxed_in": "r²SCAN", "starting_structure": "a calculated one from the Alexandria database"}, "ground_state": {"method": "r²SCAN", "program": "dft", "energy_above_hull_meV_per_atom": 92}, "notes_on_the_results": {"notes": ["By their coarse meshes of k-points, the list's energies can be several meV off.", "Spins are opposed in all of the V–V pairs at 4.01 Å. The spins form alternating (110) layers, 3.8 Å apart. The pairs that O bridges at over 140° are V–O–V at 4.01 Å (153°), all opposed.", "This is the lowest state found from seven collinear starts. The list's distances and energies, per V, are from rougher runs with fewer k-points, on the structure relaxed from parallel spins. With the two compared states relaxed and with the full k-points, this state lies 19.8 meV per V below parallel spins. The list leaves out further states, from −2.8 up."]}}